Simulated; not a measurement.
{"material": "amorphous SiO₂/largely crystalline HfO₂ with an oxide layer of Sr, at 3.6×10¹⁴ cations/cm²", "family": "thinner and thicker dipole layers between amorphous silica and largely crystalline hafnia", "design": {"dopant": "Sr", "codopant": null, "share": 50, "cations": 4}, "added_cations_1e14_per_cm2": {"Sr": 3.63}, "method": "Learned potentials made this structure. NEP89 quenched the two films, and PET-MAD relaxed them, and then, with every mass set to 25 u, melted the middle of the stack at 5000 K, held it at 3200 K for 4.5 ps, cooled it to 1400 K in 9 ps and then to 100 K, and relaxed it. r²SCAN at 500 eV (PAW, Γ point, dipole correction) then relaxed it for up to 12 steps, towards 0.12 eV/Å. Atoms tagged 0 stayed where the potentials put them, and those tagged 2 moved as one body. The undoped stacks' and crystalline oxides' values were calculated beforehand in the DFT code, with the same PAW files. A threshold shift is the vacuum step of a blank, which is the same stack with a layer of HfO₂, less this stack's. The blank's layer has as many cations as this one. What HSE06 adds to the blank is taken from a blank with eight. No cell was tested for whether bonds still join the silica to the hafnia.", "check_against_measurements": "At this dose the method failed its check. With La, Al and Y, mean shifts from the blank were 0.165 V off, where predicting no shift gives 0.166, though the three came out in the measured order. From the stack with no layer, which wasn't the check's zero, they were 0.05 V off. The measured values were interpolated or scaled from other doses, and the other elements and quantities are unchecked at this one. Measured with Sr alone, in other stacks: the most negative of five caps of unknown dose (Kirsch et al., Applied Physics Letters, 2008), whose shifts were 0.25 to 0.6 V in size (Sivasubramani et al., VLSI Symposium 2007).", "limits": "There is no silicon channel, gate metal or fixed charge, and the layer was put at the interface by hand. The potentials have no explicit long-range electrostatics. PET-MAD's energies favour large dipoles more than r²SCAN's do, so it probably exaggerates differences between layers. The slab's free faces can set its gap. The melt's height is fixed by an assumed volume for each oxide, which the added thickness mostly repeats.", "note": "This is one small glass. Its step scatters from glass to glass by 0.6 to 1.2 V, depending on the layer, so only the mean of many is a prediction. A state's shares are as the DFT code divides it among the atoms, and another division would give other shares.", "zero_of_the_shifts": "The blank only adds HfO₂ to HfO₂, which should shift nothing, yet its vacuum step lies 0.21 ± 0.05 V from that of the stack with no layer, for an unknown cause. So the zero of these shifts is unsure by about that much, and those from the blank were mostly more negative than the measured ones.", "threshold_shift_of_all_cells_V": {"mean": -0.639, "standard_error": 0.076, "cells": 128, "mean_from_the_stack_with_no_layer": -0.425}, "r2SCAN": {"vacuum_step_hafnia_less_silica_eV": -1.928, "slab_gap_eV": 3.844, "highest_filled_state_shares": {"O": 0.93, "Si": 0.0, "Hf": 0.05, "Sr": 0.01}, "lowest_empty_state_shares": {"O": 0.41, "Si": 0.0, "Hf": 0.59, "Sr": 0.0}, "threshold_shift_V": 0.514, "largest_force_left_eV_per_angstrom": 0.081, "dopants": {"Sr": {"effective_coordination_number": 5.42, "oxygen_bond_angstrom": 2.567, "share_of_its_oxygens_on_Si": 0.64, "share_of_its_oxygens_on_Hf": 0.5}}, "Si_O_Si_bridges": 46, "oxygens_on_one_Si": 6, "O_O_bonds": 0}, "structure_from_the_learned_potentials": {"cell_angstrom": [10.5, 10.5, 28.0], "elements": "O O O O O Si Si Si Si O Si Si O O O O O O O O Si Si O O Si Si O O O O Si O O Si Si O O Si O O Si Si Si Si O Si O O O O O O Si Si O O O Si O O O O O Si O O O O O Si O O Hf O Hf Hf Hf Hf O O O O O O O O O O O Hf O O O O O O O O O O O O O O Hf Hf Hf O O O O O Hf Hf Hf O O O O O Hf Hf Hf Hf Hf Hf O Hf O Hf Hf O O O O O Hf Hf O O Hf O O O Sr O O Sr O Sr Sr O", "tags": "01101001111001001110010101100011110000111111101110000111000000000011100122111121112121122122212112121221121221212121121212212222112211112122211211111111", "positions_angstrom": [[1.5, 6.109, 8.788], [0.519, 0.34, 11.731], [10.444, 7.077, 12.924], [9.453, 1.032, 5.461], [0.62, 5.16, 11.333], [4.208, 8.184, 6.466], [9.647, 2.476, 6.256], [9.234, 6.145, 13.507], [0.894, 6.719, 11.654], [3.628, 9.088, 10.399], [8.194, 4.79, 9.623], [3.072, 6.487, 8.654], [7.533, 4.379, 8.157], [9.377, 4.572, 13.048], [8.498, 3.562, 5.842], [2.8, 2.696, 7.78], [2.265, 1.481, 10.088], [9.339, 2.273, 12.168], [5.413, 7.21, 11.843], [9.347, 2.106, 7.819], [7.524, 4.675, 6.571], [10.161, 3.77, 11.731], [7.769, 8.031, 7.9], [5.145, 0.229, 14.165], [6.704, 9.218, 7.93], [0.052, 6.751, 9.103], [7.77, 6.638, 12.833], [3.265, 4.152, 5.696], [8.193, 6.123, 6.186], [9.105, 8.671, 5.66], [1.71, 1.416, 11.597], [3.928, 8.891, 12.845], [9.09, 0.585, 9.997], [4.27, 0.005, 12.85], [9.963, 10.041, 5.972], [0.976, 9.902, 5.453], [5.645, 8.907, 6.744], [2.952, 1.328, 8.645], [5.219, 0.24, 11.493], [2.927, 1.006, 12.668], [6.473, 5.954, 11.997], [3.802, 7.735, 11.366], [9.411, 0.727, 11.605], [4.831, 5.033, 14.313], [9.15, 6.063, 9.487], [2.338, 2.895, 6.223], [8.491, 10.438, 12.639], [3.705, 6.612, 10.128], [6.976, 5.232, 10.644], [3.351, 7.867, 7.819], [0.69, 3.065, 6.091], [9.98, 10.101, 7.594], [4.397, 5.188, 6.334], [4.822, 10.114, 10.02], [6.002, 9.212, 9.398], [5.814, 4.863, 13.001], [5.934, 4.643, 6.131], [2.359, 10.478, 6.068], [3.961, 5.355, 7.902], [3.424, 9.337, 5.646], [2.252, 0.192, 7.7], [2.692, 1.472, 5.473], [4.458, 0.77, 8.908], [8.807, 7.499, 6.793], [10.143, 7.243, 7.656], [4.354, 6.725, 5.719], [0.414, 7.662, 10.402], [1.18, 2.899, 12.033], [9.203, 3.746, 10.335], [9.003, 0.622, 8.376], [7.481, 0.161, 7.946], [2.386, 7.19, 12.127], [3.811, 4.941, 22.118], [4.961, 3.19, 22.543], [8.047, 8.472, 18.408], [5.476, 3.065, 17.054], [10.296, 6.606, 16.863], [0.114, 10.167, 17.321], [10.211, 3.2, 22.547], [3.9, 10.168, 18.611], [3.854, 6.502, 18.097], [3.84, 3.446, 18.183], [2.519, 3.198, 22.494], [1.399, 3.188, 18.834], [5.282, 4.941, 20.729], [9.3, 4.761, 16.897], [6.621, 6.821, 18.853], [5.28, 8.443, 20.727], [10.208, 10.199, 22.542], [5.335, 10.227, 17.168], [7.766, 10.197, 22.492], [7.808, 8.447, 20.535], [5.282, 1.444, 20.724], [9.439, 8.564, 16.866], [2.516, 10.194, 22.49], [9.191, 10.195, 18.782], [9.124, 3.096, 18.652], [2.56, 1.45, 20.535], [0.17, 2.991, 15.136], [2.558, 8.448, 20.53], [6.608, 10.208, 18.817], [4.958, 10.193, 22.54], [4.956, 6.691, 22.542], [1.346, 5.061, 16.809], [5.554, 6.877, 17.046], [1.146, 10.2, 21.017], [2.813, 1.479, 18.368], [7.809, 4.946, 20.537], [10.207, 6.696, 22.543], [1.437, 8.399, 16.732], [7.764, 6.7, 22.493], [5.23, 6.437, 15.086], [6.4, 3.194, 21.017], [8.043, 1.412, 18.414], [1.15, 3.2, 21.019], [1.466, 1.337, 16.928], [6.444, 4.958, 17.06], [7.811, 1.449, 20.536], [4.2, 1.399, 16.824], [7.768, 3.197, 22.494], [2.503, 5.003, 18.44], [3.809, 8.442, 22.115], [9.059, 8.446, 22.12], [7.974, 4.857, 18.424], [6.396, 6.693, 21.018], [9.062, 4.946, 22.121], [2.515, 6.698, 22.486], [3.814, 1.443, 22.118], [1.39, 6.758, 18.876], [0.079, 3.127, 17.063], [6.397, 10.195, 21.017], [0.031, 8.448, 20.73], [6.74, 1.439, 16.785], [6.61, 3.108, 18.855], [9.097, 6.662, 18.491], [4.185, 8.551, 16.703], [9.063, 1.449, 22.122], [2.74, 8.395, 18.3], [0.032, 1.452, 20.731], [2.56, 4.943, 20.533], [1.145, 6.697, 21.014], [6.722, 8.56, 16.803], [1.412, 10.108, 18.865], [0.03, 4.947, 20.728], [2.844, 7.529, 14.628], [9.345, 6.511, 15.064], [9.41, 1.29, 16.807], [2.415, 2.944, 14.438], [5.031, 3.659, 15.181], [6.818, 8.991, 13.327], [8.534, 2.279, 14.409], [3.267, 5.163, 14.027]]}, "structure_after_r2SCAN": {"cell_angstrom": [10.5, 10.5, 28.0], "elements": "O O O O O Si Si Si Si O Si Si O O O O O O O O Si Si O O Si Si O O O O Si O O Si Si O O Si O O Si Si Si Si O Si O O O O O O Si Si O O O Si O O O O O Si O O O O O Si O O Hf O Hf Hf Hf Hf O O O O O O O O O O O Hf O O O O O O O O O O O O O O Hf Hf Hf O O O O O Hf Hf Hf O O O O O Hf Hf Hf Hf Hf Hf O Hf O Hf Hf O O O O O Hf Hf O O Hf O O O Sr O O Sr O Sr Sr O", "tags": "01101001111001001110010101100011110000111111101110000111000000000011100122111121112121122122212112121221121221212121121212212222112211112122211211111111", "positions_angstrom": [[1.5, 6.109, 8.788], [0.435, 0.273, 11.769], [10.405, 6.971, 12.877], [9.453, 1.032, 5.461], [0.542, 5.086, 11.242], [4.208, 8.184, 6.466], [9.647, 2.476, 6.256], [9.062, 6.128, 13.317], [0.823, 6.634, 11.566], [3.569, 9.124, 10.353], [8.142, 4.801, 9.598], [3.072, 6.487, 8.654], [7.533, 4.379, 8.157], [9.183, 4.572, 12.859], [8.498, 3.562, 5.842], [2.8, 2.696, 7.78], [2.215, 1.42, 10.075], [9.222, 2.22, 12.084], [5.347, 7.353, 11.777], [9.347, 2.106, 7.819], [7.524, 4.675, 6.571], [10.048, 3.712, 11.649], [7.769, 8.031, 7.9], [4.904, 0.063, 14.286], [6.704, 9.218, 7.93], [0.033, 6.724, 9.083], [7.633, 6.65, 12.627], [3.265, 4.152, 5.696], [8.193, 6.123, 6.186], [9.105, 8.671, 5.66], [1.619, 1.352, 11.563], [3.708, 8.856, 12.818], [9.07, 0.524, 9.99], [4.118, -0.07, 12.868], [9.963, 10.041, 5.972], [0.976, 9.902, 5.453], [5.645, 8.907, 6.744], [2.952, 1.328, 8.645], [5.134, 0.202, 11.569], [2.819, 0.977, 12.675], [6.309, 6.025, 11.817], [3.722, 7.776, 11.318], [9.325, 0.656, 11.603], [4.406, 5.017, 13.925], [9.129, 6.045, 9.474], [2.338, 2.895, 6.223], [8.358, 10.411, 12.648], [3.73, 6.622, 10.106], [6.864, 5.276, 10.51], [3.351, 7.867, 7.819], [0.69, 3.065, 6.091], [9.98, 10.101, 7.594], [4.397, 5.188, 6.334], [4.806, 10.117, 10.036], [5.995, 9.229, 9.406], [5.527, 4.927, 12.723], [5.934, 4.643, 6.131], [2.359, 10.478, 6.068], [3.961, 5.355, 7.902], [3.424, 9.337, 5.646], [2.252, 0.192, 7.7], [2.692, 1.472, 5.473], [4.458, 0.77, 8.908], [8.807, 7.499, 6.793], [10.143, 7.243, 7.656], [4.354, 6.725, 5.719], [0.327, 7.644, 10.382], [1.052, 2.833, 11.957], [9.1, 3.699, 10.268], [9.003, 0.622, 8.376], [7.481, 0.161, 7.946], [2.296, 7.157, 11.978], [3.186, 4.993, 21.717], [4.336, 3.242, 22.141], [7.44, 8.557, 18.011], [4.945, 3.121, 16.676], [9.831, 6.708, 16.666], [-0.461, 10.232, 16.957], [9.586, 3.252, 22.145], [3.322, 10.243, 18.102], [3.272, 6.572, 17.735], [3.264, 3.508, 17.758], [1.894, 3.25, 22.092], [0.819, 3.247, 18.451], [4.656, 4.993, 20.328], [8.821, 4.869, 16.626], [6.008, 6.912, 18.465], [4.655, 8.495, 20.325], [9.582, 10.251, 22.14], [4.766, 10.302, 16.555], [7.14, 10.249, 22.091], [7.182, 8.499, 20.134], [4.657, 1.496, 20.322], [8.873, 8.63, 16.518], [1.891, 10.246, 22.088], [8.615, 10.256, 18.423], [8.515, 3.137, 18.283], [1.935, 1.502, 20.133], [-0.356, 3.02, 14.838], [1.933, 8.5, 20.128], [6.008, 10.248, 18.344], [4.333, 10.245, 22.138], [4.331, 6.743, 22.14], [0.869, 5.118, 16.398], [4.987, 6.934, 16.672], [0.521, 10.251, 20.615], [2.259, 1.528, 17.967], [7.184, 4.997, 20.136], [9.582, 6.748, 22.141], [0.881, 8.465, 16.389], [7.139, 6.752, 22.091], [4.703, 6.416, 14.749], [5.775, 3.246, 20.616], [7.445, 1.448, 18.03], [0.524, 3.252, 20.617], [0.92, 1.371, 16.548], [5.903, 5.016, 16.704], [7.186, 1.501, 20.134], [3.623, 1.504, 16.377], [7.143, 3.249, 22.092], [1.961, 5.049, 18.049], [3.184, 8.494, 21.714], [8.434, 8.498, 21.719], [7.415, 4.926, 18.055], [5.77, 6.745, 20.616], [8.437, 4.998, 21.72], [1.89, 6.75, 22.084], [3.189, 1.495, 21.716], [0.761, 6.792, 18.465], [-0.495, 3.19, 16.731], [5.772, 10.247, 20.615], [-0.595, 8.5, 20.329], [6.203, 1.529, 16.374], [6.01, 3.15, 18.482], [8.487, 6.757, 18.184], [3.628, 8.567, 16.302], [8.438, 1.5, 21.72], [2.199, 8.481, 17.916], [-0.593, 1.504, 20.329], [1.935, 4.995, 20.131], [0.52, 6.749, 20.612], [6.193, 8.575, 16.311], [0.834, 10.168, 18.492], [-0.595, 4.999, 20.327], [2.281, 7.42, 14.39], [8.972, 6.603, 14.83], [8.842, 1.338, 16.445], [1.987, 2.925, 14.348], [4.64, 3.639, 14.771], [6.784, 8.834, 13.576], [8.022, 2.216, 14.102], [2.841, 5.066, 13.644]]}, "run_times": ["melt and quench of 2 cells with the learned potential PET-MAD, 64 runs (152 atoms): 2,214 to 6,472 s each on 4 vCPUs (AMD EPYC, Intel Xeon).", "r²SCAN relaxation, 128 runs (152 atoms): 79 to 532 s each on 16 vCPUs (AMD EPYC, Intel Xeon).", "HSE06 single point, 4 runs (152 atoms): 392 to 471 s each on 16 vCPUs (AMD EPYC)."]}